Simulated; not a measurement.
{"formula": "NaO2", "space_group": "Pnnm", "property": "refractive index and optical absorption", "method": {"name": "r²SCAN by independent particles, moved to HSE06's gap, without excitons, local fields, phonons or spin–orbit coupling", "program": "dft", "known_error": "We have no test on magnets, and in our tests on 54 other crystals with direct gaps over 1.2 eV, it missed the refractive index measured below the gap by 3% on average."}, "notes": ["The onsets share the error of HSE06's gap. We have no test on such magnets, and in our tests on 44 magnetic insulators of 3d metals HSE06 missed the measured gap by 0.7 eV on average.", "The remaining notes are on the crystal's structure and ground state.", "Where the moments lie on non-metals, the gap in r²SCAN can be far narrower than a hybrid functional's.", "r²SCAN can choose the wrong magnetic order, or give one to a crystal that really has none."], "caution": "Some of these results are doubtful; see the notes after them.", "values": {"refractive_index_at_long_wavelengths": 1.5, "electronic_permittivity": 2.24, "refractive_index_at_589_nm": 1.55, "refractive_index_at_589_nm_by_polarisation": {"along a": 1.59, "along b": 1.58, "along c": 1.48}, "birefringence_at_long_wavelengths": 0.112, "birefringence_at_589_nm": 0.123, "abbe_number": null, "onset_of_direct_absorption_at_1_per_μm_eV": 2.71, "onset_above_band_gap_eV": 0.07, "onset_of_direct_absorption_at_10_per_μm_eV": 2.78, "direct_absorption_at_589_nm_per_μm": 0, "efficiency_of_an_ideal_solar_cell_0.5_μm_thick_by_direct_absorption_percent": 7.6}, "structure": {"cell": {"a": 4.344, "b": 5.534, "c": 3.285}, "sites": [["Na", "2a", 0, 0, 0], ["O", "4g", 0.1119, 0.4177, 0]], "relaxed_in": "r²SCAN", "starting_structure": "a measured one from the Crystallography Open Database"}, "ground_state": {"method": "r²SCAN", "program": "dft", "energy_above_hull_meV_per_atom": 0, "magnetic_order": "antiferromagnetic"}, "notes_on_the_results": {"notes": ["Every transition is moved up by 1.85 eV, which makes the least direct gap 2.66 eV, as in HSE06. The band gap in HSE06 is 2.64 eV, and without phonons nothing is absorbed between the two.", "The transition across r²SCAN's least direct gap is forbidden or nearly so: its Kane energy 2|p|²/m is under 0.01 eV. No transition at that point up to 3.0 eV higher has a mean Kane energy of 1 eV.", "The polarisations' onsets lie close together: their spread, from where one reaches 1 per μm to where all do, is 0.07 eV.", "Up to 10 eV, the mean ε₂, smoothed, has peaks of 1.2 at 2.8 eV, 2.3 at 4.4 eV and 7.5 at 7.5 eV.", "The mean index rises by 0.1054 from 656 to 486 nm, for an Abbe number of 5.2, which doesn't count, since the crystal absorbs at or near those wavelengths.", "Sunlight (AM1.5G) offers 4.6 mA/cm² above the band gap of 2.64 eV, of which a film 500 nm thick on a mirror, with no reflection at its front, absorbs 3.6. With only the radiative loss of a perfect absorber with that gap, a film's efficiency would be 7.6%. That is as uncertain as the absorption near the edge.", "The shift exceeds the gap that it corrects, so the strength of the absorption near the edge is uncertain. Where that absorption is strong, the index is uncertain too, even at long wavelengths. In a magnet one shift for all transitions is crude, and those within an ion's own shell, which colour many such crystals, are missing. Its magnetic order, with its orbitals, has less symmetry than the given structure, and so adds to any difference between polarisations. Domains, or warmth, would average that part out. Local fields, which are strong in a molecule or a molecular ion, would lower the index most along its bonds, and can halve the birefringence.", "The order of its spins splits polarisations that the given structure makes alike, so the spread of the onsets is unsure, and the birefringence may owe something to that order."]}, "run_times": {"this_property": ["HSE06 single point with band energies (12 atoms, 40 k-points, bands at 5 k-points, spin-polarised): 22 s on 16 vCPUs (AMD EPYC).", "r²SCAN single point with independent-particle optics, 2 runs (12 atoms, 240 k-points, spin-polarised): 13 s (1 k-point for the optics, 16 empty bands) and 79 s (36 empty bands) on 16 vCPUs (AMD EPYC).", "Together these used 30 vCPU-minutes."]}}